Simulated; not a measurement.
{"formula": "Ba2Ag4Sn3Sb", "space_group": "P-4m2", "property": "relaxed structure and formation energy", "method": {"name": "r²SCAN", "program": "dft", "known_error": "On alloys and other crystals with few anions or none in our tests, it missed measured formation enthalpies by 0.05 eV per atom and volumes by 1.5% on average. Its competing phases and elements may have used any of our builds. Put on one zero, their energies agreed within 0.13 meV per atom in nine of ten, but about one magnetic run in fifty ended in another state."}, "notes": ["A learned potential took the relaxation's first steps, and DFT finished it. No distortion of lower symmetry was looked for, except any that an order of spins or orbitals brings, so the crystal may be unstable against one.", "The values with spin–orbit coupling rest on a further run, with no atom moved. All the others leave it out.", "The hull is built from a list of measured and predicted phases of these elements, in the same method. Most of those were relaxed by a learned potential and then loosely by DFT, which in a few left the potential's cell as it was.", "In our tests the cohesive energies of 22 transition metals missed by 0.4 eV per atom on average, and a compound carries its elements' errors in proportion.", "The states at the Fermi level are averaged over about 0.1 eV.", "A label such as Ag1 counts that element's sites, in the structure's order.", "The formation energy is relative to bcc Ba, fcc Ag, grey Sn and rhombohedral Sb.", "Our list of phases has no other structure of this formula, so none was compared.", "r²SCAN puts grey tin, the reference for Sn, about 0.1 eV per atom too far below white tin, the metal (against the real difference in Mehl et al., arXiv:2010.07168). So a metal's formation energy can be about 0.1 eV too high for each Sn atom, as our fit to measured intermetallics also finds, with a wide scatter. That changes its energy above the hull only where elemental Sn is a competing phase."], "values": {"formation_energy_eV_per_atom": -0.43, "energy_above_hull_meV_per_atom": 72, "cohesive_energy_eV_per_atom": 3.22, "band_gap_eV": 0.0, "states_at_fermi_level_per_eV_per_atom": 0.49, "unenhanced_sommerfeld_coefficient_mJ_per_K2_per_mol_of_atoms": 1.15, "density_g_per_cm3": 7.27, "volume_Å3_per_atom": 27.05, "magnetic_order": "none", "formation_energy_with_spin_orbit_eV_per_atom": -0.43, "band_gap_with_spin_orbit_eV": 0.0, "states_at_fermi_level_with_spin_orbit_per_eV_per_atom": 0.49, "dimensions_of_bonding": 3, "is_polar": false, "nearest_neighbours_Å": {"Ag–Sn": 2.77, "Ag–Sb": 2.87, "Ba–Ag": 3.71}, "neighbours": {"Ba": "8 Ag at 3.71 Å, 6 Sn (4 at 3.71 and 2 at 3.80 Å) and 2 Sb at 3.80 Å [1 more Sn at 4.21 Å]", "Ag1 and Ag2": "4 Sn at 2.81 Å, 4 Ag at 3.44 Å and 4 Ba at 3.71 Å", "Ag3": "3 Sn (1 at 2.77 and 2 at 2.87 Å), 2 Sb at 2.87 Å and 4 Ba at 3.71 Å", "Sn1": "4 Ag at 2.87 Å, 4 Sb at 3.44 Å and 4 Ba at 3.80 Å [distorted cuboctahedron]", "Sn2": "5 Ag (1 at 2.77 and 4 at 2.81 Å) and 4 Ba at 3.71 Å [1 more Ba at 4.21 Å]", "Sb": "4 Ag at 2.87 Å, 4 Sn at 3.44 Å and 4 Ba at 3.80 Å [distorted cuboctahedron]"}, "lowest_mixture_of_other_formulas": [{"formula": "BaAgSn3", "space_group": "I4mm", "share_of_atoms": 0.5, "formation_energy_eV_per_atom": -0.442, "structure_is_by_analogy": true}, {"formula": "BaAgSb", "space_group": "P6_3/mmc", "share_of_atoms": 0.3, "formation_energy_eV_per_atom": -0.934, "structure_is_from": "the Materials Project"}, {"formula": "Ag", "share_of_atoms": 0.2}], "energy_above_that_mixture_meV_per_atom": 72}, "structure": {"cell": {"a": 4.865, "c": 11.429}, "sites": [["Ba", "2g", 0, 0.5, 0.2446], ["Ag", "1a", 0, 0, 0], ["Ag", "1b", 0.5, 0.5, 0], ["Ag", "2g", 0, 0.5, 0.6341], ["Sn", "1c", 0.5, 0.5, 0.5], ["Sn", "2g", 0, 0.5, 0.8762], ["Sb", "1d", 0, 0, 0.5]], "relaxed_in": "r²SCAN", "before_relaxation": {"source": "a calculated one from the Alexandria database", "space_group": "P-4m2", "cell": {"a": 4.889, "c": 11.579}, "sites": [["Ba", "2g", 0, 0.5, 0.2445], ["Ag", "1a", 0, 0, 0], ["Ag", "1b", 0.5, 0.5, 0], ["Ag", "2g", 0, 0.5, 0.6347], ["Sn", "1c", 0.5, 0.5, 0.5], ["Sn", "2g", 0, 0.5, 0.8754], ["Sb", "1d", 0, 0, 0.5]]}}, "notes_on_the_results": {"notes": ["No lower state came from starting with parallel or opposed spins."]}, "run_times": {"relaxation_and_ground_state": ["The learned potential PET-MAD, first guess at the structure, which DFT may not use (10 atoms): 14 s on 4 vCPUs (Intel Xeon).", "r²SCAN single point, 9 runs (10 atoms): from 12 s (128 k-points, light settings) to 31 s (150 k-points, spin-polarised, light settings) on 4 vCPUs, summing to 3.2 min.", "r²SCAN single point, 3 runs (20 atoms, spin-polarised, light settings): from 22 s to 36 s (both of those: 64 k-points) on 16 vCPUs (AMD EPYC), summing to 90 s.", "r²SCAN relaxation, 2 runs (10 atoms): 11 s (144 k-points, 4 steps) and 17 s (300 k-points, 5 steps) on 16 vCPUs (AMD EPYC).", "r²SCAN single point with band energies (10 atoms, 192 k-points, bands at 104 k-points): 21 s on 16 vCPUs (AMD EPYC).", "r²SCAN single point with density of states (10 atoms, 72 k-points, 576-point k-mesh for the density of states): 25 s on 4 vCPUs (AMD EPYC).", "r²SCAN+SOC single point with density of states (10 atoms, 72 k-points, 576-point k-mesh for the density of states): 36 s on 16 vCPUs (AMD EPYC).", "Together these used 62 vCPU-minutes."]}}